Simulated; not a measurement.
{"formula": "Sc3Ni8Ge", "space_group": "R3m", "property": "optical response and colour of a metal", "method": {"name": "r²SCAN", "program": "dft", "known_error": "In our tests on 21 metals, its reflectance near 633 nm missed the measured one by 4 percentage points in the median, but by 19 to 28 in copper, TiN and AuAl₂, and in an earlier test by 38 in VN."}, "notes": ["The spectrum is that of independent particles, without local fields or spin–orbit coupling. The free electrons' damping isn't calculated, but taken as 0.1 eV. The transitions between bands are smeared by 0.1 eV, and their lifetimes, which would smooth peaks and dips, are left out.", "A reflectance is a flat surface's at normal incidence, and the colour is that of its mirror reflection in daylight. They and ε are means over polarisations. The film is free-standing and has that mean ε, and the sunlight is AM1.5G. The sphere is far smaller than the wavelength, and a value for a range is a mean over photon energy.", "The lowest plasmon is taken as the first energy at which ε₁ rises through zero with an ε₂ under 2, or under 5 if that zero is sharp. The strongest peak of energy loss can lie far higher. Over 8 eV ε₁ often grazes zero, so the plasmon can be many eV wide, and another zero could have counted. Its energy hasn't been tested against measurement."], "values": {"unscreened_plasma_energy_of_free_electrons_eV": 2.5, "least_unscreened_plasma_energy_over_polarisations_eV": 2.23, "polarisation_of_plasmon_and_onset": "across c", "lowest_plasmon_eV": 13.85, "interband_onset_eV": null, "reflectance_percent": {"450 nm": 58, "550 nm": 58, "633 nm": 60, "650 nm": 61}, "permittivity_at_633_nm": {"ε1": -4.9, "ε2": 23}, "interband_ε2": {"0.5 eV": 83, "0.75 eV": 37, "1 eV": 44, "1.25 eV": 43, "1.5 eV": 35, "2 eV": 23, "3 eV": 14, "5 eV": 8.7}, "plasmonic_quality_−ε1/ε2_at_633_nm": 0.21, "colour_CIELAB": {"L*": 81, "a*": 2, "b*": 0, "C*": 2}, "sunlight_absorbed_by_an_opaque_piece_percent": 38, "daylight_through_a_10_nm_film_percent": 20, "width_of_hyperbolic_range_eV": 0.0, "absorption_of_a_small_sphere_in_water_um2_per_um3": {"400 to 700 nm": 14, "700 to 1350 nm": 3.9}, "mean_interband_ε2_from_800_to_2500_nm": 44}, "structure": {"cell": {"a": 4.814, "c": 23.431}, "sites": [["Sc", "3a", 0, 0, 0], ["Sc", "3a", 0, 0, 0.1288], ["Sc", "3a", 0, 0, 0.5141], ["Ni", "3a", 0, 0, 0.3161], ["Ni", "3a", 0, 0, 0.8166], ["Ni", "9b", 0.1659, 0.8341, 0.4005], ["Ni", "9b", 0.1674, 0.8326, 0.9], ["Ge", "3a", 0, 0, 0.6417]], "relaxed_in": "r²SCAN", "starting_structure": "a calculated one from the Alexandria database"}, "ground_state": {"method": "r²SCAN", "program": "dft", "energy_above_hull_meV_per_atom": 69, "magnetic_order": "none"}, "notes_on_the_results": {"notes": ["The free electrons' plasma energy is 2.50 eV (2.6 across c and 2.2 along c). The plasmon is given for light polarised across c, where the crystal conducts best. That polarisation's ε₁ first rises through zero at 0.12 eV, but with an ε₂ of 509 that is too damped to count as a plasmon. The lowest zero that is sharp, or has little loss, is the plasmon at 13.85 eV.", "For light polarised across c, the ε₂ of the transitions between bands is already over 1 at 0.3 eV, the lowest energy that is looked at, so no onset is given. A clear window, in which it stays under 1 just above the plasmon, is looked for only where the plasmon lies under 5 eV.", "At 633 nm, depending on the polarisation, it reflects 59% across c and 62% along c, a contrast of 3 points.", "The absorption of a small sphere of it in water has no strong, clear peak between 0.5 and 5 eV, but rises to 62 μm² per μm³ by 5 eV. The sphere's plasmon needs ε₁ near −3.5 and a small ε₂.", "From 1.09 eV to 1.24 eV, ε₁ is negative for one polarisation and positive for another. But to count as hyperbolic it has to be larger in size than ε₂ in both, and no such range is 0.05 eV wide. Within that stretch it comes nearest at 1.16 eV, where ε is 5.2 + 47i across c and −1.1 + 43i along c."]}, "run_times": {"this_property": ["r²SCAN single point with independent-particle optics (12 atoms, 500 k-points, 201 bands, k·p interpolation between the k-points): 5.5 min on 4 vCPUs (Intel Xeon)."]}}